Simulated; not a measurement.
{"formula": "Y2CoNi3", "space_group": "R-3m", "property": "relaxed structure and formation energy", "method": {"name": "r²SCAN", "program": "dft", "known_error": "On magnetic metals in our tests, it missed measured formation enthalpies by 0.08 eV per atom and volumes by 2% on average. Its competing phases and elements may have used any of our builds. Put on one zero, their energies agreed within 0.13 meV per atom in nine of ten, but about one magnetic run in fifty ended in another state."}, "notes": ["A learned potential took the relaxation's first steps, and DFT finished it. No distortion of lower symmetry was looked for, except any that an order of spins or orbitals brings, so the crystal may be unstable against one.", "The hull is built from a list of measured and predicted phases of these elements, in the same method. Most of those were relaxed by a learned potential and then loosely by DFT, which in a few left the potential's cell as it was.", "In our tests the cohesive energies of 22 transition metals missed by 0.4 eV per atom on average, and a compound carries its elements' errors in proportion.", "The states at the Fermi level are averaged over about 0.1 eV.", "The formation energy is relative to hcp Y (ferromagnetic in r²SCAN, unlike the real metal; the moments lower that metal by about 40 meV per Y atom), ferromagnetic fcc Co (lower in r²SCAN than its usual form) and ferromagnetic fcc Ni.", "Our list of phases has no other structure of this formula, so none was compared.", "r²SCAN puts the magnetic metals Cr, Fe and Co too low in energy beside many of their compounds, so one that has been made can seem unstable, most of all where that element is among its competing phases. In our tests, the formation energies of CoSb, Co₂P, Zr₂Co, HfCo₂, FeGe, FeSi and Cr₃Si lay about 0.1 to 0.2 eV per atom above measured ones, but those of Pt's alloys with Cr or Fe (CrPt₃, FePt, FePt₃ and Fe₃Pt) lay about as far below.", "r²SCAN can give a metal moments that are too large, or that the real one lacks, and can choose the wrong order."], "caution": "Some of these results are doubtful; see the notes after them.", "values": {"formation_energy_eV_per_atom": -0.258, "energy_above_hull_meV_per_atom": 61, "cohesive_energy_eV_per_atom": 4.75, "band_gap_eV": 0.0, "states_at_fermi_level_per_eV_per_atom": 0.53, "unenhanced_sommerfeld_coefficient_mJ_per_K2_per_mol_of_atoms": 1.25, "density_g_per_cm3": 7.51, "volume_Å3_per_atom": 15.21, "magnetic_order": "antiferromagnetic", "kind_of_order_is_decided_in_this_method": true, "net_moment_μB_per_formula_unit": 0.0, "dimensions_of_bonding": 3, "is_polar": false, "nearest_neighbours_Å": {"Co–Ni": 2.52, "Y–Ni": 2.95}, "neighbours": {"Y": "9 Ni (3 at 2.95 and 6 at 2.97 Å), 3 Co at 2.97 Å and 4 Y (1 at 3.08 and 3 at 3.10 Å)", "Ni": "2 Co at 2.52 Å, 4 Ni at 2.53 Å and 6 Y (2 at 2.95 and 4 at 2.97 Å) [icosahedron]", "Co": "6 Ni at 2.52 Å and 6 Y at 2.97 Å [icosahedron]"}, "lowest_mixture_of_other_formulas": [{"formula": "Y15Ni32", "space_group": "F-43m", "share_of_atoms": 0.634, "formation_energy_eV_per_atom": -0.371, "structure_is_from": "the Materials Project"}, {"formula": "Y3Co8", "space_group": "Im-3m", "share_of_atoms": 0.229, "formation_energy_eV_per_atom": -0.14, "structure_is_by_analogy": true}, {"formula": "YNi", "space_group": "Pnma", "share_of_atoms": 0.137, "formation_energy_eV_per_atom": -0.374, "structure_is_from": "the Materials Project"}], "energy_above_that_mixture_meV_per_atom": 61}, "structure": {"cell": {"a": 5.067, "c": 12.307}, "sites": [["Y", "6c", 0, 0, 0.3747], ["Ni", "9d", 0.5, 0, 0.5], ["Co", "3a", 0, 0, 0]], "relaxed_in": "r²SCAN", "before_relaxation": {"source": "a guess, made by putting other elements into a known structure and scaling its cell", "space_group": "R-3m", "cell": {"a": 4.98, "c": 12.768}, "sites": [["Y", "6c", 0, 0, 0.3772], ["Ni", "9d", 0.5, 0, 0.5], ["Co", "3a", 0, 0, 0]]}}, "notes_on_the_results": {"notes": ["In its magnetic order, a distortion strains the crystal by up to 0.8%, which is averaged out in the structure that is given."]}, "run_times": {"relaxation_and_ground_state": ["The learned potential PET-OMat, first guess at the structure, which DFT may not use (6 atoms): 13 s on 4 vCPUs (AMD EPYC).", "r²SCAN single point, 8 runs: from 8 s (6 atoms, 7×7×7 k-mesh, light settings) to 30 s (6 atoms, 1,024 k-points, spin-polarised) on 4 vCPUs (AMD EPYC), summing to 2.2 min.", "r²SCAN single point, 5 runs (spin-polarised): from 13 s (12 atoms, 216 k-points, light settings) to 76 s (12 atoms, 512 k-points) on 16 vCPUs, summing to 3.0 min.", "r²SCAN relaxation, 2 runs (spin-polarised, 5 steps): 14 s (6 atoms, 432 k-points) and 29 s (12 atoms, 240 k-points) on 16 vCPUs (AMD EPYC).", "r²SCAN single point with band energies (12 atoms, 512 k-points, bands at 356 k-points, spin-polarised): 66 s on 16 vCPUs (AMD EPYC).", "Together these used 86 vCPU-minutes."]}}